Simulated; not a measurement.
{"formula": "As2O5", "space_group": "P4_12_12", "property": "dielectric response", "method": {"name": "r²SCAN perturbation theory, at 0 K", "program": "dft", "known_error": "In our tests against measurements, in r²SCAN, electronic permittivities of main-group and closed-shell compounds were typically 4% too high (65 crystals), and static ones under 20 were 4% off (85, mostly measured at room temperature)."}, "notes": ["The indices and the reflectance, at normal incidence, hold well below the gap and above the vibrations, and the polarisability is by Clausius and Mossotti's relation. A single permittivity is a mean over directions, and the single index and the reflectance follow from the mean electronic permittivity. The principal indices are listed lowest first, and the birefringence is their spread.", "Tensors have x along a and y in the plane of a and b, and a Born tensor is that of the atom at its site's listed position, with a row for each direction of the field. An element's sites are numbered in the structure's order.", "The listed frequencies are harmonic, at Γ and transverse, with each degenerate set given once. Stability away from Γ wasn't calculated.", "The static permittivity is for a cell that keeps its shape, so it leaves out any part from a piezoelectric strain.", "The remaining notes are on the crystal's structure and ground state.", "A measured crystal that otherwise matches it is reported with a distortion to a lower symmetry, which the calculated one lacks.", "The gap in r²SCAN is typically 20 to 30% too narrow, by our tests."], "caution": "Some of these results are doubtful; see the notes after them.", "values": {"static_permittivity": 8.96, "electronic_permittivity": 3.37, "ionic_permittivity": 5.59, "refractive_index": 1.83, "principal_refractive_indices": [1.819, 1.819, 1.866], "birefringence": 0.048, "reflectance_below_the_gap": 0.087, "electronic_polarisability_Å3_per_formula_unit": 9.04, "static_permittivity_tensor": [[8.07, 0, 0], [0, 8.07, 0], [0, 0, 10.7]], "electronic_permittivity_tensor": [[3.31, 0, 0], [0, 3.31, 0], [0, 0, 3.48]], "born_charges_e": [{"site": "As1", "mean": 4.97, "tensor": [[4.72, 0.39, -0.8], [0.39, 4.72, 0.8], [0.43, -0.43, 5.48]]}, {"site": "As2", "mean": 3.96, "tensor": [[3.96, 1.18, -0.22], [1.18, 3.96, 0.22], [-0.07, 0.07, 3.98]]}, {"site": "O1", "mean": -1.79, "tensor": [[-1.56, 0.25, 0.52], [0.25, -1.56, -0.52], [0.55, -0.55, -2.24]]}, {"site": "O2", "mean": -1.76, "tensor": [[-2.57, 0.54, -0.58], [0.47, -1.33, 0.27], [-0.58, 0.2, -1.39]]}, {"site": "O3", "mean": -1.81, "tensor": [[-1.59, -0.69, 0.78], [-0.73, -1.64, 0.73], [0.74, 0.74, -2.22]]}], "infrared_active_frequencies_cm-1": [63, 139, 160, 181, 201, 224, 234, 242, 271, 285, 285, 310, 334, 352, 376, 421, 432, 440, 447, 520, 562, 577, 625, 691, 752, 779, 795, 841, 885, 894, 947], "permittivity_that_each_adds": [0.05, 0.08, 0.0, 0.09, 0.25, 0.2, 0.0, 0.01, 0.0, 0.65, 1.82, 0.63, 0.02, 0.15, 0.0, 0.01, 0.0, 0.06, 0.27, 0.07, 0.07, 0.27, 0.03, 0.0, 0.01, 0.23, 0.5, 0.0, 0.08, 0.0, 0.01], "other_optical_frequencies_cm-1": [24, 55, 117, 207, 208, 226, 237, 255, 294, 310, 319, 339, 365, 376, 398, 430, 445, 477, 483, 488, 561, 563, 570, 700, 773, 817, 851, 866, 935, 969], "highest_polar_longitudinal_frequency_cm-1": 956}, "structure": {"cell": {"a": 8.609, "c": 4.634}, "sites": [["As", "4a", 0.0978, 0.0978, 0], ["As", "4a", 0.7159, 0.7159, 0], ["O", "4a", 0.4444, 0.4444, 0], ["O", "8b", 0.0244, 0.7552, 0.6742], ["O", "8b", 0.1554, 0.264, 0.7692]], "relaxed_in": "r²SCAN", "starting_structure": "a measured one from the Crystallography Open Database"}, "ground_state": {"method": "r²SCAN", "program": "dft", "energy_above_hull_meV_per_atom": 0, "magnetic_order": "none"}, "notes_on_the_results": {"notes": ["Of the 5.59 that the ions add to the mean permittivity, 1.82 comes from the vibration at 285 cm⁻¹ (kinetic energy 63% O and 37% As), 0.65 from that at 285 cm⁻¹ (76% O and 24% As) and 0.63 from that at 310 cm⁻¹ (77% O and 23% As). The lowest vibration that adds 0.1 or more is at 201 cm⁻¹ (57% O and 43% As), and adds 0.25. The polar vibrations' mean frequency, weighted by what each adds and taken over inverse squares, is 303 cm⁻¹. That leaves out those under 139 cm⁻¹, which together add only 0.05.", "The lowest optical vibration's kinetic energy is 80% O and 20% As, and the highest one's 87% O and 13% As.", "The lowest vibration at Γ, at 24 cm⁻¹, is too near zero to tell whether the crystal would distort.", "The stiffness against its softest strain is too small, or too uncertain, to tell whether the structure is mechanically stable."]}, "run_times": {"this_property": ["r²SCAN DFPT Γ-point phonons, permittivity and Born charges with their ground state (28 atoms, 54 k-points, further k-points of its own for the field's response): 1.9 min on 16 vCPUs (AMD EPYC)."]}}